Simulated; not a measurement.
{"formula": "AgNiF6", "space_group": "P2_1/c", "property": "electric field gradients and quadrupole couplings", "method": {"name": "r²SCAN+U (U = 2.4 eV on Ni)", "program": "our DFT code", "known_error": "In our tests on 74 crystals, none a known magnet or with a U, 83 quadrupole couplings lay typically 10% from the measured ones, but small ones can be far off, and in four salts with nearly degenerate d orbitals Fe's Mössbauer splittings were mostly 1.6 to 3 times too large."}, "notes": ["The gradients are for atoms at rest. Vzz is the tensor's principal value of largest size. A coupling is the size of eQVzz/h, for the isotope's tabulated quadrupole moment Q (Stone, IAEA, INDC(NDS)-0833, 2021). A site's number counts its element's sites in the structure's order.", "The gradient at Ni is less sure than the known error says. In our repeats of gradients over 0.3 × 10²¹ V/m² that passed our other checks, our DFT code's and VASP's sizes differed by over a quarter at 17 of 48 sites of Ni and 12 of 44 of Ir, against 4% of all others.", "The gradients are those of the magnetic state, whose order, uneven filling of the orbitals or slight distortion can give a site a gradient or an asymmetry that the structure's symmetry forbids. Where it makes a site's atoms differ, the largest is given. An NQR line leaves out the hyperfine field of that order, which would split it.", "The remaining notes are on the crystal's structure and ground state.", "r²SCAN+U can choose the wrong magnetic order, or give one to a crystal that really has none."], "caution": "The crystal's structure or ground state is in some doubt; see the notes after the results.", "structure": {"cell": {"a": 4.963, "b": 5.297, "c": 9.157, "beta": 124.58}, "sites": [["Ag", "2a", 0, 0, 0], ["Ni", "2d", 0.5, 0, 0.5], ["F", "4e", 0.1233, 0.1669, 0.433], ["F", "4e", 0.2788, 0.7, 0.436], ["F", "4e", 0.3862, 0.0362, 0.2601]], "relaxed_in": "r²SCAN+U (U = 2.4 eV on Ni)", "starting_structure": "a calculated one from the Alexandria database"}, "values": {"sites": {"Ag": {"Vzz_1e21_V_per_m2": -8.65, "asymmetry": 0.08}, "Ni": {"Vzz_1e21_V_per_m2": -11.4, "asymmetry": 0.08, "Vzz_axis": "towards a neighbouring F", "isotope": "61Ni", "quadrupole_coupling_size_MHz": 44.5, "highest_NQR_line_MHz": 22.3}, "F1": {"Vzz_1e21_V_per_m2": 20.2, "asymmetry": 0.5}, "F2": {"Vzz_1e21_V_per_m2": 19.9, "asymmetry": 0.52}, "F3": {"Vzz_1e21_V_per_m2": 20.6, "asymmetry": 0.24}}}, "ground_state": {"method": "r²SCAN+U", "program": "our DFT code", "energy_above_hull_meV_per_atom": 34, "magnetic_order": "antiferromagnetic"}, "notes_on_the_results": {"notes": ["Among the atoms of Ni, Vzz lies along 2 different directions.", "By Löwdin's projections, Ni's d orbitals hold 7.93 electrons, and dxy + dx²−y² − (dxz + dyz)/2 − dz² is −0.34, with z along the axis of Vzz. These counts move charge from anions to cations, so they compare only between sites with like neighbours, and to about 0.03 electron. A positive imbalance makes Vzz more positive, but uneven p orbitals, which aren't counted, often outweigh it.", "The remaining notes are on the crystal's structure and ground state.", "Another structure of this formula, one built by analogy with a form of AgPdF₆, in space group P-1, lies 8 meV per atom below the crystal.", "Against the structure on which the magnetic orders were first compared, the lowest one's relaxation strains the crystal by up to 2.4% and shifts atoms by up to 0.08 Å.", "The electrons with a U may settle in several states, and this is the lowest that a search found in this cell.", "The crystal has moments on Ag, which has no U, and in our tests on such compounds the gap in r²SCAN+U was typically a third of HSE06's."]}, "run_times": {"this_property": ["Our DFT code, r²SCAN+U single point with electric field gradients (16 atoms, 200 k-points, spin-polarised): 44 s on 16 vCPUs (AMD EPYC).", "Our DFT code, r²SCAN+U single point (16 atoms, 200 k-points, spin-polarised): 55 s on 16 vCPUs (AMD EPYC).", "Together these used 26 vCPU-minutes."]}}